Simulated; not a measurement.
{"formula": "ScAl2", "space_group": "P6_3/mmc", "property": "relaxed structure and formation energy", "method": {"name": "r²SCAN", "program": "dft", "known_error": "On alloys and other crystals with few anions or none in our tests, it missed measured formation enthalpies by 0.05 eV per atom and volumes by 1.5% on average. Its competing phases and elements may have used any of our builds. Put on one zero, their energies agreed within 0.13 meV per atom in nine of ten, but about one magnetic run in fifty ended in another state."}, "notes": ["A learned potential took the relaxation's first steps, and DFT finished it. No distortion of lower symmetry was looked for, except any that an order of spins or orbitals brings, so the crystal may be unstable against one.", "The hull is built from a list of measured and predicted phases of these elements, in the same method. Most of those were relaxed by a learned potential and then loosely by DFT, which in a few left the potential's cell as it was.", "In our tests the cohesive energies of 22 transition metals missed by 0.4 eV per atom on average, and a compound carries its elements' errors in proportion.", "The states at the Fermi level are averaged over about 0.1 eV.", "A label such as Sc1 counts that element's sites, in the structure's order.", "The formation energy is relative to hcp Sc (ferromagnetic in r²SCAN, unlike the real metal; the moments lower that metal by about 40 meV per Sc atom) and fcc Al."], "caution": "Some of these results are doubtful; see the notes after them.", "values": {"formation_energy_eV_per_atom": -0.528, "energy_above_hull_meV_per_atom": 0, "cohesive_energy_eV_per_atom": 4.27, "band_gap_eV": 0.0, "states_at_fermi_level_per_eV_per_atom": 0.51, "unenhanced_sommerfeld_coefficient_mJ_per_K2_per_mol_of_atoms": 1.19, "density_g_per_cm3": 3.05, "volume_Å3_per_atom": 17.97, "magnetic_order": "none", "dimensions_of_bonding": 3, "is_polar": false, "nearest_neighbours_Å": {"Al–Al": 2.59, "Sc–Al": 3.11}, "neighbours": {"Sc1": "12 Al (6 at 3.11, 3 at 3.14 and 3 at 3.15 Å) and 4 Sc (1 at 3.18 and 3 at 3.28 Å)", "Sc2": "12 Al (3 at 3.11, 3 at 3.13 and 6 at 3.14 Å) and 4 Sc (3 at 3.28 and 1 at 3.29 Å)", "Al1": "6 Al (3 at 2.67 and 3 at 2.69 Å) and 6 Sc (3 at 3.13 and 3 at 3.15 Å) [icosahedron]", "Al2": "6 Al (4 at 2.67 and 2 at 2.69 Å) and 6 Sc at 3.11 Å [icosahedron]", "Al3": "6 Al (2 at 2.59, 2 at 2.67 and 2 at 2.75 Å) and 6 Sc at 3.14 Å [icosahedron]"}, "lowest_mixture_of_other_formulas": [{"formula": "ScAl3", "space_group": "Pm-3m", "share_of_atoms": 0.667, "formation_energy_eV_per_atom": -0.481, "structure_is_from": "the Materials Project"}, {"formula": "ScAl", "space_group": "Pbam", "share_of_atoms": 0.333, "formation_energy_eV_per_atom": -0.479, "structure_is_from": "OQMD"}], "energy_above_that_mixture_meV_per_atom": -48}, "measured": ["Measured on Al2Sc (C15 (Cu2Mg type), Fd-3m): band gap 0 eV (a metal, no gap).", "Measured on ScAl2 (Fd-3m): density 3.017 g/cm³ (X-ray density).", "Measured on ScAl2 (Fd-3m): formation enthalpy -141.6 kJ/mol (reaction calorimetry).", "Measured on ScAl2 (Fd-3m): formation enthalpy -0.4892 eV/atom (reaction calorimetry)."], "structure": {"cell": {"a": 5.349, "c": 17.399}, "sites": [["Sc", "4e", 0, 0, 0.0915], ["Sc", "4f", "1/3", "2/3", 0.1554], ["Al", "4f", "1/3", "2/3", 0.6266], ["Al", "6g", 0.5, 0, 0], ["Al", "6h", 0.8383, 0.6766, 0.25]], "relaxed_in": "r²SCAN", "before_relaxation": {"source": "a calculated one from the Alexandria database", "space_group": "P6_3/mmc", "cell": {"a": 5.369, "c": 17.447}, "sites": [["Sc", "4e", 0, 0, 0.0912], ["Sc", "4f", "1/3", "2/3", 0.1542], ["Al", "4f", "1/3", "2/3", 0.6266], ["Al", "6g", 0.5, 0, 0], ["Al", "6h", 0.8386, 0.6772, 0.25]]}}, "notes_on_the_results": {"notes": ["Another structure of this formula, one from the Materials Project in space group Fd-3m, lies 3 meV per atom below the crystal, which counts as a tie, and has nearly the same volume.", "No lower state came from starting with parallel or opposed spins."]}, "run_times": {"relaxation_and_ground_state": ["The learned potential PET-MAD, first guess at the structure, which DFT may not use (24 atoms): 9 s on 4 vCPUs (Intel Xeon).", "r²SCAN single point, 3 runs (24 atoms): from 14 s (96 k-points, light settings) to 28 s (50 k-points, spin-polarised) on 4 vCPUs (Intel Xeon), summing to 57 s.", "r²SCAN single point, 10 runs: from 11 s to 21 s (both of those: 24 atoms, 98 k-points, spin-polarised, light settings) on 16 vCPUs, summing to 2.7 min.", "r²SCAN relaxation (24 atoms, 147 k-points, 5 steps): 14 s on 16 vCPUs (Intel Xeon).", "r²SCAN single point with band energies (24 atoms, 192 k-points, bands at 57 k-points): 7 s on 16 vCPUs (AMD EPYC).", "Together these used 54 vCPU-minutes."]}}